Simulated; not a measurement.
{"step": "Ir(C2H4)2(Cp)* → Ir(cyclo[CCHCHCHCH])(C2H4)2* + H*", "abbreviations": {"Cp": "cyclopentadienyl, C5H5"}, "face": "Ir(100)", "about": "Part of a network of reactions for the thermal atomic layer deposition of Ir on itself. The slab was cut from the crystal at rev-vdW-DF2's lattice (a = 3.859 Å), and is 7.7 Å thick, with its lowest 60% of atoms held. In rev-vdW-DF2 its surface energy is 22% above that of the lowest face that was tried, (111). In rev-vdW-DF2's tests of this slab with Cl, CO and an adatom, a finer k-mesh than the energies' moved an energy of adsorption by up to 0.009 eV (0.5%), a wider cell (where the site was the same) by 0.02 eV (0.9%), and more held layers by 0.06 eV (3.3%), where the percentages are of those energies' mean size. This face is as it was cut. A real clean Ir(100) takes on a denser, nearly hexagonal top layer, which many adsorbates undo, and which wasn't calculated.", "method": "Plane-wave PAW DFT in our DFT code. rev-vdW-DF2 made the structures and vibrations, from starts that learned potentials proposed, and r²SCAN+rVV10, optB88-vdW and RPBE are single points on those structures. optB88-vdW is close kin to rev-vdW-DF2, so their agreement shows little, and RPBE has no dispersion, so it binds large fragments too weakly. A star marks what is adsorbed. Each fragment is alone in its cell on a clean face, where a film that grows is crowded and rough. Energies are electronic, with no zero-point energy unless they say so. The slab is Ir125, with its lowest 75 atoms held, in a cell of 1.86 nm² by 27.5 Å, with a dipole correction. Its k-mesh is 2×2 shifted for structures and 3×3 shifted for energies, which are extrapolated from a Gaussian smearing of 0.2 eV. Each energy had a search for lower electronic states. rev-vdW-DF2's also tested for a magnet, and the other methods have spin only where it found one. Wavenumbers are with the slab held still, so by the reduced mass the stretch of a bond to one of its atoms is too low, by up to about half where that atom is much the lighter. Reactants and products are each at their lowest found, and apart, from runs that aren't among those timed here. For a metal complex that any cycle doses, a whole silane, H2, O2, O3 and N2O, that is only among the forms in which it lands from the gas. Free molecules and solids were relaxed in rev-vdW-DF2 too, in cells and meshes of their own, and each method has one cutoff for them and the slab. Atoms count as bonded within 1.22 times the sum of their covalent radii plus 0.1 Å, and hollows of different stacking aren't told apart.", "search": "The learned potential PET-MAD began 18 scans and 40 guesses with the bonds half made, and refined the lowest, which it also tried at 24 other places. Another learned potential climbed from 32 copies of the lowest tops. DFT tried 4 of the lowest paths, and a lower one may exist. Moves between sites and conformers are taken to be faster than the step. One calculator jumped between all these structures, which is the likely cause of any warning on its trajectory's energy.", "known_errors": ["Against 15 barriers of small molecules on Ru, Rh, Ir and NiAl, derived from measurements (three are those of functionals that match molecular beams, one of them RPBE), the mean absolute error was 0.41 eV (46% of the mean size) in rev-vdW-DF2, 0.50 (55%) in r²SCAN+rVV10, 0.35 (39%) in optB88-vdW and 0.16 (18%) in RPBE. On average rev-vdW-DF2 put the 7 from the gas 0.56 eV (77%) too low, the 5 splittings on the surface 0.29 eV (31%) too low and the 3 recombinations 0.28 eV (22%) too high. In rev-vdW-DF2, 29 differences between them of over 0.2 eV (0.87 on average) were 58% off, and 86% had the right sign. So rev-vdW-DF2 missed our pass mark (0.2 eV and 25%, with differences under 50% off and 85% right in sign). RPBE met it. Trends between faces are barely tested. No measured case had a halogen, a precursor or a large ligand, or was on Mo or a silicide.", "In all 26 whole reactions that were checked against tabulated enthalpies (of metal halides, carbonyls and RuO₄), all four methods put the way from the gaseous precursor to the film too far uphill, by a mean 1.6 to 1.9 eV a molecule (47% to 57% of the mean size). Their spread doesn't show this error, and how it's shared among the steps is unknown.", "A random 162 steps were searched again on PET-MAD alone, about three times as hard and from another seed. In rev-vdW-DF2 its top was over 0.1 eV lower (about 14% of a typical barrier) in 24, and that much higher in 11. Only 10 of the lower ones were converged saddles that lead to the products, and those were at most 0.5 eV lower.", "As a test of the program alone, VASP made r²SCAN+rVV10 single points on the same structures for 1099 steps of smaller fragments without spin. Its barriers differed from our DFT code's by a mean 0.004 eV (0.6% of their mean size), and by at most 0.03."], "outcome": "The top is a saddle that was converged on DFT's forces, with a negative curvature along its mode. DFT relaxations from its two sides gave the structures before and after it. Those could stop at 0.05 eV/Å, so either may be a shelf and no true minimum.", "top_above_the_reactants_eV": {"r²SCAN+rVV10": 0.51, "optB88-vdW": 0.69, "RPBE": 0.74}, "top_above_the_free_molecule_eV": {"r²SCAN+rVV10": -1.49, "optB88-vdW": -0.85, "RPBE": 0.83, "signs": "differ, but only by RPBE's"}, "reaction_energy_eV": {"rev-vdW-DF2": -3.48, "r²SCAN+rVV10": -3.82, "optB88-vdW": -3.32, "RPBE": -2.55, "range": "1.27 eV, 39% of their mean size (0.50 eV without RPBE)", "signs": "agree"}, "rates": {"about": "By transition-state theory, at kT/h over the highest in free energy of the top and the two sides, with no tunnelling, diffusion or count of equivalent paths. Where two fragments meet, a constant is per site, and is to be multiplied by both coverages. The adsorbate's atoms vibrate harmonically on a rigid slab, with imaginary modes and those under 50 cm⁻¹ raised to that, which understates the entropy of what is loosely bound.", "°C": [200, 300, 400], "forward": {"rev-vdW-DF2_zero_point_change_to_the_top_eV": -0.17, "rev-vdW-DF2_prefactor_over_the_top_at_300_°C_per_s": "1.6e+12", "log10_rate_constant_per_s": {"rev-vdW-DF2": [7.8, 8.6, 9.2], "r²SCAN+rVV10": [8.5, 9.2, 9.7], "optB88-vdW": [6.6, 7.7, 8.4], "RPBE": [6.1, 7.2, 8.0], "range": [2.4, 2.0, 1.7], "range_without_RPBE": [1.9, 1.5, 1.3]}}, "backward": {"rev-vdW-DF2_zero_point_change_to_the_top_eV": 0.01, "rev-vdW-DF2_prefactor_over_the_top_at_300_°C_per_s": "3.4e+13", "log10_rate_constant_per_s": {"rev-vdW-DF2": [-29.9, -22.3, -16.9], "r²SCAN+rVV10": [-32.8, -24.7, -18.9], "optB88-vdW": [-29.3, -21.8, -16.5], "RPBE": [-21.8, -15.6, -11.2], "range": [11.0, 9.1, 7.7], "range_without_RPBE": [3.5, 2.9, 2.4]}}, "from_the_gas": {"about": "Of an ideal gas that is trapped at every collision, and then either leaves or takes this step, on 15 sites a nm².", "collisions_per_site_and_s_at_10_Pa": [4600.0, 4100.0, 3800.0], "log10_chance_per_collision": {"rev-vdW-DF2": [0.0, 0.0, 0.0], "r²SCAN+rVV10": [0.0, 0.0, 0.0], "optB88-vdW": [0.0, 0.0, 0.0], "RPBE": [-12.5, -11.1, -10.2], "range": [12.5, 11.1, 10.2], "range_without_RPBE": [0.0, 0.0, 0.0]}}}, "in_rev-vdW-DF2": {"apart": {"Ir(C2H4)2(Cp)*": "C to 1 Ir (×5)", "Ir(cyclo[CCHCHCHCH])(C2H4)2*": "Ir to 4 Ir; C to 1 Ir (×6)", "H*": "H to 2 Ir"}, "along_the_path": {"before": {"eV_against_the_top_on_the_structures_mesh": -0.17, "parting_C14–H15_Å": 1.13, "bonded": "C to 2 Ir (×2); C to 1 Ir (×2)"}, "top": {"eV_against_the_top_on_the_structures_mesh": 0.0, "parting_C14–H15_Å": 1.47, "bonded": "C to 2 Ir (×2); H to 1 Ir (×2); C to 1 Ir (×2)"}, "after": {"eV_against_the_top_on_the_structures_mesh": -0.76, "parting_C14–H15_Å": 2.81, "bonded": "C to 2 Ir (×2); H to 2 Ir; C to 1 Ir (×2); H to 1 Ir"}}, "at_the_top": {"bonds_to_the_slab_Å": {"C14–Ir(s)": [2.11, 2.28], "H15–Ir(s)": [1.67], "C16–Ir(s)": [2.24], "C20–Ir(s)": [2.24], "C22–Ir(s)": [2.25, 2.26], "H23–Ir(s)": [1.94]}, "own_bonds_Å": {"Ir1–C2": 2.14, "Ir1–C5": 2.15, "C2–C5": 1.42, "Ir1–C8": 2.1, "Ir1–C11": 2.11, "C8–C11": 1.43, "Ir1–C14": 2.33, "Ir1–C16": 2.3, "C14–C16": 1.5, "Ir1–C18": 2.17, "C16–C18": 1.46, "Ir1–C20": 2.49, "C18–C20": 1.46, "Ir1–C22": 2.42, "C14–C22": 1.49, "C20–C22": 1.49, "C22–H23": 1.17}, "bader_charge_e": -0.06, "bader_charges_e": {"Ir1": 0.54, "C2": -0.08, "C5": -0.11, "C8": -0.08, "C11": -0.08, "C14": -0.28, "C16": -0.14, "C18": -0.1, "C20": -0.1, "C22": -0.26}, "work_function_eV": {"clean": 5.81, "with_it": 4.84}, "d_band_centre_of_the_bonded_atoms_when_clean_eV": -2.03, "largest_move_of_a_slab_atom_Å": 0.18, "wavenumbers_cm-1": "827i 35 41 56 80 103 121 147 174 196 235 245 270 314 340 349 400 454 471 487 501 512 543 730 738 759 769 806 806 809 815 838 852 890 912 914 966 980 982 990 994 998 1019 1026 1146 1165 1179 1183 1192 1208 1284 1285 1422 1427 1472 1482 1871 2294 2985 2998 3000 3018 3069 3070 3089 3097 3098 3100 3117", "structure_Å": "Ir1 0.00 0.00 3.88; C2 0.96 -1.80 4.53; H3 1.18 -1.79 5.60; H4 1.83 -2.03 3.90; C5 -0.35 -2.12 4.09; H6 -1.13 -2.35 4.81; H7 -0.48 -2.57 3.10; C8 -0.79 0.25 5.81; H9 -0.92 -0.69 6.36; H10 -1.68 0.89 5.81; C11 0.51 0.84 5.74; H12 0.61 1.93 5.69; H13 1.36 0.35 6.23; C14 0.52 0.06 1.61; H15 1.23 -1.21 1.81; C16 1.04 1.29 2.29; H17 2.07 1.45 2.62; C18 -0.12 1.94 2.91; H19 -0.07 2.89 3.43; C20 -1.35 1.40 2.33; H21 -2.32 1.57 2.78; C22 -0.97 0.13 1.66; H23 -1.59 -0.83 1.92; Ir(s) 1.21 -1.30 0.14; Ir(s) 1.20 1.61 0.08; Ir(s) -1.62 1.62 0.12; Ir(s) -1.64 -1.30 0.04"}}, "notes": ["Ir(C2H4)2(Cp)* is taken as it lands from the gas, with no full bond from its Ir to the slab. A form with one may be much lower, and may be the one in which it lands on another face.", "Whatever has over nine atoms other than H is in a wider cell than the rest. Each energy is taken against its own cell's clean slab."], "doubts": ["Some of these results are doubtful; see the notes after them."], "notes_on_the_results": {"doubts": ["Ir(cyclo[CCHCHCHCH])(C2H4)2* has a ring that lies on the slab, and holds its Ir by only one carbon, so it's well on the way to splitting."]}, "run_times": ["a search for a fragment's poses with the learned potential PET-MAD (148 atoms): 1,253 s on 16 vCPUs (AMD EPYC).", "a search for a step's saddles with the learned potential PET-MAD (148 atoms): 2,240 s on 16 vCPUs (Intel Xeon).", "rev-vdW-DF2 search for a saddle and its ends in our DFT code, with the learned potential PET-MAD choosing the steps, 2 runs (148 atoms): 1,987 to 9,740 s each on 16 vCPUs (AMD EPYC, Intel Xeon).", "rev-vdW-DF2 relaxation of a slab in our DFT code (125 atoms): 186 s on 16 vCPUs (Intel Xeon).", "a run of our DFT code that needed more memory, 2 runs (125 to 148 atoms): 220 to 365 s each on 16 vCPUs (AMD EPYC, Intel Xeon).", "rev-vdW-DF2 single point on a slab in our DFT code, with a search for lower electronic states, 2 runs (125 to 148 atoms): 487 to 1,316 s each on 32 vCPUs (AMD EPYC, Intel Xeon).", "r²SCAN+rVV10 single point on a slab in our DFT code, with a search for lower electronic states, 2 runs (125 to 148 atoms): 524 to 747 s each on 16 vCPUs (AMD EPYC).", "optB88-vdW single point on a slab in our DFT code, with a search for lower electronic states, 2 runs (125 to 148 atoms): 178 to 370 s each on 16 vCPUs (AMD EPYC, Intel Xeon).", "RPBE single point on a slab in our DFT code, with a search for lower electronic states, 2 runs (125 to 148 atoms): 165 to 202 s each on 16 vCPUs (AMD EPYC, Intel Xeon).", "rev-vdW-DF2 single point on a slab in our DFT code, with a search for lower electronic states (125 atoms): 92 s on 16 vCPUs (AMD EPYC).", "searches for saddles and their ends with a learned potential, and not DFT (148 atoms): 21 s on one shared H100.", "rev-vdW-DF2 force constants of an adsorbate by finite differences in our DFT code, 4 runs (148 atoms): 2,032 to 3,436 s each on 16 vCPUs (AMD EPYC, Intel Xeon)."]}